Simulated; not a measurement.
{"film": "amorphous HfAl₂O₅", "guest": "Cd", "charge": "+2", "method": "Plane-wave PAW DFT in our DFT code, at Γ, in fixed periodic cells with one added atom of the guest. Many starts were proposed by a learned potential, and r²SCAN found every structure here, with a cutoff of 330 eV, coarse grids and a held total spin. Energies are single points at those structures, with a free spin and the program's search for lower electronic states, in r²SCAN, r²SCAN+rVV10 and PBEsol at 570 eV, and in HSE06 and DD-PBE0 at 510 eV. (The cutoffs are smooth, and the program's warnings quote their upper ends, 10% higher.) Another method may prefer another site, spin or path than r²SCAN's. DD-PBE0 is PBE0 with 1/ε∞ of exact exchange, here 0.3. A full shell with a wide gap was tested for a magnetic state only in r²SCAN. There is no spin–orbit coupling, and no thermal or zero-point term. A cell's highest filled and lowest empty Kohn–Sham levels are given where they lie at the guest, shifted for its images, which can put them outside the gap.", "cells": "The film is modelled by 6 periodic cells, with no surface, which were chosen from 8 for a low energy and a wide gap. First the learned potential PET-MAD-S 1.6 quenched them from the melt at a median rate of about 70 K/ps, with springs to keep hot anions from pairing. r²SCAN, in an earlier build of our DFT code, then aged each by keeping whichever of over 100 local disturbances lowered it, and r²SCAN+rVV10 relaxed it to zero stress. This record uses 2 of them.", "check_against_measurements": "This film and charge haven't been checked. In the method's main check, which it missed, singly charged ions' barriers in SiO₂ and As₂Se₃ were about a quarter too low. Six looser comparisons were from 56% too low to 31% too high, and four disputed or doubtful measurements were missed by factors of 2 to 9.", "known_errors": "Cells' barriers scatter by a median 21% of their mean. A missed chain leaves a barrier too high, and a missed site too low. Searched twice as hard from another seed, 11 barriers under 2.8 eV moved by a mean of 7% (37% at worst). Higher ones are usually too high: 11 moved by a mean of 12% (39% at worst), mostly downwards. The RPA, at r²SCAN's structures, differed from 113 full shells' barriers by a mean of 4%, and VASP's r²SCAN from 14 barriers by 1%. In cells four times as large, 9 barriers at charge +1 moved by a mean of 1.4%, and 3 other saddles weren't found again. Real films have rarer and deeper traps, and other defects, than a few small cells do.", "film_alone": {"atoms_in_a_cell": {"Al": 28, "Hf": 14, "O": 70}, "density_g_per_cm3": 5.83, "r²SCAN_permittivity_at_Γ_as_a_median_of_three_cells": {"static": 13.56, "optical": 3.38}, "gap_at_Γ_eV": {"r²SCAN": 4.77, "r²SCAN+rVV10": 4.72, "PBEsol": 4.12, "HSE06": 5.89, "DD-PBE0": 7.15}}, "definitions": "A cell's barrier is the highest top on the lowest chain of hops found that takes the guest from its lowest site to a site at least 10 Å away, and counts from the lowest site. The search, in r²SCAN, pulled the guest from the low sites in many directions, ran elastic bands between some of them, converged the saddles that mattered, and relaxed to both sides of each. The other methods were run only at the first site and r²SCAN's one or two highest tops, so they can miss their own highest. It's that atom's own barrier, with no field and no other defect. The charge is the whole cell's, and the barrier has no correction for its images. The film's strain energy is that of its atoms as they stand, with the guest taken away, over the untouched film. Its lasting change compares the last site with the first, each emptied and relaxed. Two of the film's atoms count as bonded up to 0.33 Å over their covalent radii's sum, unless both are Si, Ge, B or P and they share two or more N, O or C neighbours. A bond is listed as broken or made only if their distance also changes by over 0.5 Å, and a metal's contacts with metals, Si or Ge aren't listed.", "this_charge's_mean_energy_over_the_stablest_at_mid-gap_eV": {"r²SCAN": 0.0, "HSE06": 0.0}, "mean_barrier_eV": {"r²SCAN": 2.98, "r²SCAN+rVV10": 3.02, "PBEsol": 2.81, "HSE06": 2.84, "DD-PBE0": 2.83}, "methods_spread_percent_of_r²SCAN's": 7, "methods_agree_on_the_cells'_order": true, "rates": {"about": "log₁₀ of the rate a second of such a move, from each method's mean barrier, with an assumed prefactor of 10¹³ a second, no field, and the film and the charge unchanged. An error of 0.2 eV is 1.5 powers of ten at 400 °C.", "100 °C": {"r²SCAN": -27.2, "r²SCAN+rVV10": -27.8, "PBEsol": -25.0, "HSE06": -25.4, "DD-PBE0": -25.2, "r²SCAN's_slowest_and_fastest_cells": [-30.2, -24.2]}, "400 °C": {"r²SCAN": -9.3, "r²SCAN+rVV10": -9.6, "PBEsol": -8.0, "HSE06": -8.3, "DD-PBE0": -8.2, "r²SCAN's_slowest_and_fastest_cells": [-11.0, -7.6]}}, "by_cell": {"cell 1": {"search": "4 paths that a learned potential proposed, 320 pulls and 13 bands met 110 sites and 47 converged saddles, in 12,155 force calls, of which the last 4,107 gained little or nothing.", "barrier_eV": {"r²SCAN": 2.75, "r²SCAN+rVV10": 2.8, "PBEsol": 2.59, "HSE06": 2.54, "DD-PBE0": 2.5}, "r²SCAN": {"lowest_site": {"film's_bonds_changed": {"broken": {"Al–O": 9, "Hf–O": 3}, "made": {"Al–O": 5, "Hf–O": 4}}, "neighbours_Å": "O 2.17, O 2.23, O 2.33, O 2.45, O 2.52, O 2.53", "guest's_Bader_charge_e": 1.34, "cell's_moment_μB": 0, "film's_strain_energy_eV": 0.78, "atoms_within_3.6_Å_of_the_guest_xyz": "O 1.46 0.23 -1.59; O -1.31 0.05 1.80; O -2.11 -0.76 -0.64; O 1.85 -1.29 0.96; O -1.66 1.87 0.31; O 2.13 1.31 0.42; O -0.11 -2.77 -0.19; Al 2.87 -0.21 -0.38; Al -2.83 0.43 0.71; Al 1.80 2.11 -1.29; Al -1.17 1.98 2.06; Al 0.79 -2.70 1.30; O 0.14 2.77 -1.56; Al -1.88 -2.53 -0.49; O 0.55 2.32 2.20; Al -1.56 2.54 -1.29; Al 1.41 -0.66 -3.11; O -2.18 1.29 -2.38; Al -1.09 -1.02 3.18"}, "highest_top": {"distance_from_the_lowest_site_Å": 2.8, "film's_bonds_changed_since_then": {"broken": {"Al–O": 4, "Hf–O": 1}, "made": {"Al–O": 3}}, "neighbours_Å": "O 2.11, O 2.16, O 2.17, O 2.18, O 2.25", "guest's_Bader_charge_e": 1.26, "cell's_moment_μB": 0, "highest_filled_level": {"over_the_film's_valence_edge_eV": -0.31, "share_on_the_guest": 0.12}, "film's_strain_energy_eV": 2.97, "atoms_within_3.6_Å_of_the_guest_xyz": "O 0.39 -1.55 -1.38; O 1.70 -0.79 1.08; O -2.12 0.36 0.28; O 0.27 1.65 1.41; O -0.55 1.35 -1.71; Al -1.46 1.62 1.49; Al 1.97 1.12 1.49; Al 1.99 -1.84 -0.34; O 2.27 1.59 -0.30; Al -2.22 0.96 -1.41; Hf 0.14 0.00 -3.09; O -1.95 -1.86 1.85; Al -3.17 -1.14 0.75; Al -0.41 -3.17 -1.37; O -2.24 -0.25 -2.72; O -1.70 0.89 3.01"}, "hops": [{"top_eV": 2.75, "neighbours_at_the_top_Å": "O 2.11, O 2.16, O 2.17, O 2.18, O 2.25", "next_site_eV": 1.75, "neighbours_there_Å": "O 2.07, O 2.08, O 2.22, O 2.36, O 2.48", "guest_moves_Å": 6.2, "film's_largest_move_Å": 1.3, "lesser_sites_passed": 3}, {"top_eV": 1.94, "neighbours_at_the_top_Å": "O 2.04, O 2.14, O 2.29, O 2.37, O 2.50, O 2.57", "next_site_eV": 0.95, "neighbours_there_Å": "O 2.02, O 2.19, O 2.19, O 2.43, O 2.65", "guest_moves_Å": 1.0, "film's_largest_move_Å": 1.4, "lesser_sites_passed": 1}, {"top_eV": 1.44, "neighbours_at_the_top_Å": "O 2.04, O 2.19, O 2.27, O 2.35, O 2.59", "next_site_eV": 0.82, "neighbours_there_Å": "O 2.05, O 2.20, O 2.32, O 2.35, O 2.49", "guest_moves_Å": 0.4, "film's_largest_move_Å": 1.2}, {"top_eV": 2.41, "neighbours_at_the_top_Å": "O 2.07, O 2.12, O 2.22, O 2.36", "next_site_eV": 1.77, "neighbours_there_Å": "O 2.09, O 2.12, O 2.22, O 2.29, O 2.43, O 2.60, O 2.63", "guest_moves_Å": 3.7, "film's_largest_move_Å": 0.5}], "film's_bonds_changed_at_the_end": {"broken": {"Al–O": 4}, "made": {"Al–O": 2, "Hf–O": 1}}, "lasting_change_in_the_film_eV": 0.23}}, "cell 2": {"search": "17 paths that a learned potential proposed, 271 pulls and 6 bands met 90 sites and 52 converged saddles, in 10,034 force calls, of which the last 5,037 gained little or nothing.", "barrier_eV": {"r²SCAN": 3.2, "r²SCAN+rVV10": 3.23, "PBEsol": 3.03, "HSE06": 3.15, "DD-PBE0": 3.17}, "r²SCAN": {"lowest_site": {"film's_bonds_changed": "none", "neighbours_Å": "O 2.07, O 2.19, O 2.31, O 2.31, O 2.61, O 2.65", "guest's_Bader_charge_e": 1.29, "cell's_moment_μB": 0, "film's_strain_energy_eV": 1.78, "atoms_within_3.6_Å_of_the_guest_xyz": "O 0.53 1.36 1.47; O 1.14 -0.96 -1.61; O -0.96 1.36 -1.60; O -1.93 -1.06 -0.69; O 0.28 -2.58 0.30; O 0.21 -0.71 2.54; Hf -0.40 -2.28 -1.72; O 2.59 -0.77 1.26; O -2.32 1.50 1.28; Al 1.78 0.33 2.56; Al -2.46 0.15 -2.04; Hf -1.15 0.94 2.92; Al 1.90 -2.39 1.19; Hf -2.10 2.71 -0.35; Hf 1.64 2.92 0.86; O -0.29 3.48 0.06; O -1.33 -0.98 -3.17; O 2.03 2.75 -1.09"}, "highest_top": {"distance_from_the_lowest_site_Å": 8.4, "film's_bonds_changed_since_then": {"broken": {"Al–O": 1}, "made": {"Al–O": 1}}, "neighbours_Å": "O 2.06, O 2.09, O 2.21, O 2.22, O 2.36, Al 2.65", "guest's_Bader_charge_e": 1.16, "cell's_moment_μB": 0, "film's_strain_energy_eV": 3.28, "atoms_within_3.6_Å_of_the_guest_xyz": "O 0.41 -1.91 -0.64; O -0.31 1.53 1.40; O -1.84 0.81 -0.93; O 0.59 0.73 -2.02; O 1.15 -1.01 1.80; Al -1.03 -0.17 -2.43; Al 2.04 -1.65 0.35; Al -1.10 2.42 -0.13; Hf -0.44 0.00 2.90; Al -0.84 -3.11 -0.16; O 3.03 -0.93 -1.00; O -1.72 -1.79 -2.22; O -1.79 -1.46 2.41; O 2.91 1.05 1.33; O -3.15 0.57 1.47; O 0.27 3.52 0.07; Hf 1.62 2.80 1.53"}, "hops": [{"top_eV": 3.0, "neighbours_at_the_top_Å": "O 2.04, O 2.15, O 2.18, O 2.28, O 2.65", "next_site_eV": 2.51, "neighbours_there_Å": "O 2.12, O 2.17, O 2.30, O 2.31, O 2.51, O 2.56, Al 2.59", "guest_moves_Å": 3.1, "film's_largest_move_Å": 1.2, "lesser_sites_passed": 1}, {"top_eV": 2.71, "neighbours_at_the_top_Å": "O 2.06, O 2.27, O 2.37, O 2.51, O 2.58, Al 2.66", "next_site_eV": 0.14, "neighbours_there_Å": "O 2.23, O 2.24, O 2.27, O 2.33, O 2.43, O 2.61", "guest_moves_Å": 2.3, "film's_largest_move_Å": 1.5}, {"top_eV": 2.89, "neighbours_at_the_top_Å": "O 2.00, O 2.02, O 2.41, Al 2.59, O 2.67, O 2.68", "next_site_eV": 1.64, "neighbours_there_Å": "O 2.07, O 2.15, O 2.19, O 2.37, O 2.48, Al 2.75", "guest_moves_Å": 3.5, "film's_largest_move_Å": 1.8, "lesser_sites_passed": 2}, {"top_eV": 2.79, "neighbours_at_the_top_Å": "O 2.06, O 2.24, O 2.31, O 2.35, O 2.44, Al 2.69, O 2.69", "next_site_eV": 1.79, "neighbours_there_Å": "O 2.09, O 2.22, O 2.24, O 2.26, O 2.56", "guest_moves_Å": 1.9, "film's_largest_move_Å": 1.8, "lesser_sites_passed": 1}, {"top_eV": 2.71, "neighbours_at_the_top_Å": "O 2.10, O 2.20, O 2.25, O 2.32, O 2.40, O 2.69", "next_site_eV": 2.34, "neighbours_there_Å": "O 2.09, O 2.18, O 2.24, O 2.43, O 2.56, O 2.57, O 2.61, Al 2.68", "guest_moves_Å": 0.9, "film's_largest_move_Å": 1.7, "lesser_sites_passed": 1}, {"top_eV": 3.2, "neighbours_at_the_top_Å": "O 2.06, O 2.09, O 2.21, O 2.22, O 2.36, Al 2.65", "next_site_eV": 0.0, "neighbours_there_Å": "O 2.07, O 2.19, O 2.31, O 2.31, O 2.61, O 2.65", "guest_moves_Å": 5.1, "film's_largest_move_Å": 0.6}], "film's_bonds_changed_at_the_end": "none", "lasting_change_in_the_film_eV": 0.0}}}, "run_times": ["further relaxations at one charge, in r²SCAN at the searches' cutoff, in our DFT code, 2 runs (113 atoms): 63 to 68 s each on one H100.", "a stretch of the search for hops, in r²SCAN at the searches' cutoff, in our DFT code, 4 runs (113 atoms): 316 to 966 s each on one H100.", "searches for saddles and their ends with a learned potential, and not DFT, 4 runs (113 atoms): 469 to 565 s each on one shared H100.", "saddles from proposed paths, in r²SCAN at the searches' cutoff, in our DFT code, 2 runs (113 atoms): 82 to 254 s each on one H100.", "bands that could complete a lower chain, in r²SCAN at the searches' cutoff, in our DFT code (113 atoms): 15 s on one H100.", "single points in r²SCAN, with the search for lower states, in our DFT code, 7 runs (112 to 113 atoms): 134 to 793 s each on 8 vCPUs (AMD EPYC 9755).", "single points in r²SCAN, then r²SCAN+rVV10, then PBEsol, with the search for lower states, in our DFT code, 4 runs (113 atoms): 130 to 197 s each on 8 vCPUs (AMD EPYC 9755).", "single points in HSE06, then DD-PBE0, with the search for lower states, in our DFT code, 4 runs (113 atoms): 17 to 23 s each on one H100.", "relaxations of the film with the guest taken out, in r²SCAN at the searches' cutoff, in our DFT code, 2 runs (112 atoms): 198 to 410 s each on 4 vCPUs (AMD EPYC 9755)."]}